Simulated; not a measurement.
{"formula": "VNi14Al", "space_group": "P4/mmm", "property": "electric field gradients and quadrupole couplings", "method": {"name": "r²SCAN", "program": "our DFT code", "known_error": "In our tests on 74 crystals, none a known magnet or with a U, 83 quadrupole couplings lay typically 10% from the measured ones, but small ones can be far off, and in four salts with nearly degenerate d orbitals Fe's Mössbauer splittings were mostly 1.6 to 3 times too large."}, "notes": ["The gradients are for atoms at rest. Vzz is the tensor's principal value of largest size. A coupling is the size of eQVzz/h, for the isotope's tabulated quadrupole moment Q (Stone, IAEA, INDC(NDS)-0833, 2021). A site's number counts its element's sites in the structure's order.", "The gradients are those of the magnetic state, whose order, uneven filling of the orbitals or slight distortion can give a site a gradient or an asymmetry that the structure's symmetry forbids. Where it makes a site's atoms differ, the largest is given. An NQR line leaves out the hyperfine field of that order, which would split it.", "The remaining notes are on the crystal's structure and ground state.", "r²SCAN can give a metal moments that are too large, or that the real one lacks, and can choose the wrong order."], "caution": "Some of these results are doubtful; see the notes after them.", "values": {"sites": {"V": {"Vzz_1e21_V_per_m2": -1.02, "asymmetry": 0.0, "isotope": "51V", "quadrupole_coupling_size_MHz": 1.28, "highest_NQR_line_MHz": 0.275}, "Ni1": {"Vzz_1e21_V_per_m2": 2.92, "asymmetry": 0.0, "isotope": "61Ni", "quadrupole_coupling_size_MHz": 11.5, "highest_NQR_line_MHz": 5.73}, "Ni2": {"Vzz_1e21_V_per_m2": -1.51, "asymmetry": 0.0, "isotope": "61Ni", "quadrupole_coupling_size_MHz": 5.9, "highest_NQR_line_MHz": 2.95}, "Ni3": {"Vzz_1e21_V_per_m2": -1.39, "asymmetry": 0.72, "isotope": "61Ni", "quadrupole_coupling_size_MHz": 5.45, "highest_NQR_line_MHz": 2.95}, "Ni4": {"Vzz_1e21_V_per_m2": -2.55, "asymmetry": 0.82, "isotope": "61Ni", "quadrupole_coupling_size_MHz": 10.0, "highest_NQR_line_MHz": 5.53}, "Ni5": {"Vzz_1e21_V_per_m2": 0.43, "asymmetry": 0.62, "isotope": "61Ni", "quadrupole_coupling_size_MHz": 1.69, "highest_NQR_line_MHz": 0.899}, "Al": {"Vzz_1e21_V_per_m2": -0.04, "asymmetry": 0.0, "Vzz_axis": "along c", "isotope": "27Al", "quadrupole_coupling_size_MHz": 0.143, "highest_NQR_line_MHz": 0.043}}}, "structure": {"cell": {"a": 4.953, "c": 6.997}, "sites": [["V", "1a", 0, 0, 0], ["Ni", "1b", 0, 0, 0.5], ["Ni", "1d", 0.5, 0.5, 0.5], ["Ni", "2e", 0, 0.5, 0.5], ["Ni", "2f", 0, 0.5, 0], ["Ni", "8r", 0.2489, 0.2489, 0.2523], ["Al", "1c", 0.5, 0.5, 0]], "relaxed_in": "r²SCAN", "starting_structure": "a calculated one from the Alexandria database"}, "ground_state": {"method": "r²SCAN", "program": "our DFT code", "energy_above_hull_meV_per_atom": 34, "magnetic_order": "ferrimagnetic"}, "notes_on_the_results": {"notes": ["By Löwdin's projections, Al's p orbital along the axis of Vzz holds 0.93 electrons, and the two across it 0.92 each on average. These counts move charge from anions to cations, so they compare only between sites with like neighbours, and to about 0.03 electron. In our tests an imbalance of under 0.2 electron followed the gradient poorly.", "The gradient at Ni1, Ni2, Ni3, Ni4 and Ni5 is less sure than the known error says. In our repeats of gradients over 0.3 × 10²¹ V/m² that passed our other checks, our DFT code's and VASP's sizes differed by over a quarter at 17 of 48 sites of Ni and 12 of 44 of Ir, against 4% of all others.", "At V, Ni1, Ni2, Ni3, Ni4 and Ni5, a coarser mesh of k-points may change the gradient by up to a quarter, or by 0.04 × 10²¹ V/m² where it is small.", "Where the asymmetry is near 1, Vzz's sign and axis say little."]}, "run_times": {"this_property": ["Our DFT code, r²SCAN single point with electric field gradients, 2 runs (16 atoms, spin-polarised): 84 s (490 k-points) and 1.8 min (1,134 k-points) on 16 vCPUs (Intel Xeon).", "Our DFT code, r²SCAN single point (16 atoms, 1,200 k-points, spin-polarised): 4.5 min on 16 vCPUs (Intel Xeon).", "Together these used 2.1 vCPU-hours."]}}